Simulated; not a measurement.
{"formula": "C16H14", "space_group": "C2/c", "property": "refractive index and optical absorption", "method": {"name": "r²SCAN+rVV10 by independent particles, moved to HSE06's gap, without excitons, local fields, phonons or spin–orbit coupling", "program": "dft", "known_error": "In our tests on three crystals of molecules or rare-gas atoms the refractive index was 6 to 9% too high, partly because their relaxed cells are denser than the measured ones."}, "notes": ["The onsets rest on HSE06's gap, which is too narrow in such crystals, and leave out excitons, which lower a real edge and so take back much of that error, or reverse it. In our two tests, that gap lay 0.3 and 0.4 eV above the measured edge of absorption.", "Coordinates of k are in the reciprocal axes of the conventional cell.", "The remaining notes are on the crystal's structure and ground state.", "In a crystal of molecules, the gap in r²SCAN+rVV10 was typically 35 to 45% narrower than by G₀W₀ in our tests."], "values": {"refractive_index_at_long_wavelengths": 1.73, "electronic_permittivity": 2.99, "refractive_index_at_589_nm": 1.75, "refractive_index_at_589_nm_by_polarisation": {"along b": 1.74, "at 37° from c": 1.74, "at 27° from a": 1.76}, "birefringence_at_long_wavelengths": 0.02, "birefringence_at_589_nm": 0.022, "abbe_number": 59, "onset_of_direct_absorption_at_1_per_μm_eV": 6.45, "onset_above_band_gap_eV": 0.28, "onset_of_direct_absorption_at_10_per_μm_eV": 6.9, "direct_absorption_at_589_nm_per_μm": 0, "efficiency_of_an_ideal_solar_cell_0.5_μm_thick_by_direct_absorption_percent": 0.0}, "structure": {"cell": {"a": 15.973, "b": 6.044, "c": 10.013, "beta": 100.13}, "sites": [["C", "8f", 0.0528, 0.2342, 0.0961], ["C", "8f", 0.0697, 0.2949, 0.9511], ["C", "8f", 0.1159, 0.0343, 0.1021], ["C", "8f", 0.1282, 0.3876, 0.1606], ["C", "8f", 0.1322, 0.0943, 0.9569], ["C", "8f", 0.145, 0.4487, 0.0156], ["C", "8f", 0.1912, 0.1879, 0.1669], ["C", "8f", 0.2084, 0.2475, 0.0208], ["H", "8f", 0.0095, 0.2294, 0.3741], ["H", "8f", 0.0208, 0.3383, 0.865], ["H", "8f", 0.1043, 0.1318, 0.6368], ["H", "8f", 0.1261, 0.5046, 0.2426], ["H", "8f", 0.1345, 0.0228, 0.3749], ["H", "8f", 0.1575, 0.3853, 0.4812], ["H", "8f", 0.2403, 0.1467, 0.2532]], "relaxed_in": "r²SCAN+rVV10", "starting_structure": "a measured one from the Crystallography Open Database"}, "ground_state": {"method": "r²SCAN+rVV10", "program": "dft", "energy_above_hull_meV_per_atom": 510, "magnetic_order": "none"}, "notes_on_the_results": {"notes": ["Every transition is moved up by 1.07 eV, which makes the least direct gap 6.24 eV, as in HSE06. The band gap in HSE06 is 6.17 eV, and without phonons nothing is absorbed between the two.", "The transition across r²SCAN+rVV10's least direct gap, at a point near k = (0.67, 0.02, −0.5), is forbidden or nearly so: its Kane energy 2|p|²/m is under 0.01 eV. The first transition at that point whose mean Kane energy is 1 eV or more lies 2.53 eV higher.", "Some polarisation reaches 1 per μm at 6.39 eV, and at 6.55 eV all of them do, a spread of 0.16 eV. The first polarisation lies at 30° from c and the last along a, 70° apart.", "Up to 13 eV, the mean ε₂, smoothed by 0.1 eV, has a peak of 5.5 at 12.3 eV.", "The remaining notes are on the crystal's structure and ground state.", "Its volume ends 7% smaller than in the measured structure from which it began. The calculation leaves out thermal and zero-point expansion."]}, "run_times": {"this_property": ["HSE06 single point with band energies (60 atoms, 15 k-points, bands at 7 k-points): 17 s on 16 vCPUs (AMD EPYC).", "r²SCAN+rVV10 single point with independent-particle optics (60 atoms, 36 k-points, 206 bands, k·p interpolation between the k-points): 31 s on 16 vCPUs (Intel Xeon).", "r²SCAN+rVV10 single point with independent-particle optics (60 atoms, 36 k-points, 1 k-point for the optics, 90 empty bands): 23 s on 16 vCPUs (Intel Xeon).", "Together these used 19 vCPU-minutes."]}}